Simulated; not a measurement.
{"formula": "Hf5Sn2C3", "space_group": "R-3m", "property": "relaxed structure and formation energy", "method": {"name": "r²SCAN", "program": "dft", "known_error": "On alloys and other crystals with few anions or none in our tests, it missed measured formation enthalpies by 0.05 eV per atom and volumes by 1.5% on average. Its competing phases and elements may have used any of our builds. Put on one zero, their energies agreed within 0.13 meV per atom in nine of ten, but about one magnetic run in fifty ended in another state."}, "notes": ["A learned potential took the relaxation's first steps, and DFT finished it. No distortion of lower symmetry was looked for, except any that an order of spins or orbitals brings, so the crystal may be unstable against one.", "The values with spin–orbit coupling rest on a further run, with no atom moved. All the others leave it out.", "The hull is built from a list of measured and predicted phases of these elements, in the same method. Most of those were relaxed by a learned potential and then loosely by DFT, which in a few left the potential's cell as it was.", "In our tests the cohesive energies of 22 transition metals missed by 0.4 eV per atom on average, and a compound carries its elements' errors in proportion.", "The states at the Fermi level are averaged over about 0.1 eV.", "A label such as Hf1 counts that element's sites, in the structure's order.", "Our list of phases has no other structure of this formula, so none was compared.", "r²SCAN puts grey tin, the reference for Sn, about 0.1 eV per atom too far below white tin, the metal (against the real difference in Mehl et al., arXiv:2010.07168). So a metal's formation energy can be about 0.1 eV too high for each Sn atom, as our fit to measured intermetallics also finds, with a wide scatter. That changes its energy above the hull only where elemental Sn is a competing phase."], "structure": {"cell": {"a": 3.33, "c": 51.088}, "sites": [["Hf", "3a", 0, 0, 0], ["Hf", "6c", 0, 0, 0.1905], ["Hf", "6c", 0, 0, 0.2839], ["Sn", "6c", 0, 0, 0.0961], ["C", "3b", 0, 0, 0.5], ["C", "6c", 0, 0, 0.3602]], "relaxed_in": "r²SCAN", "before_relaxation": {"source": "a calculated one, made by putting other elements into a structure from the Materials Project or the Crystallography Open Database and relaxing it with the learned potential PET-OMat", "space_group": "R-3m", "cell": {"a": 3.346, "c": 51.096}, "sites": [["Hf", "3a", 0, 0, 0], ["Hf", "6c", 0, 0, 0.1905], ["Hf", "6c", 0, 0, 0.2841], ["Sn", "6c", 0, 0, 0.0962], ["C", "3b", 0, 0, 0.5], ["C", "6c", 0, 0, 0.3603]]}}, "values": {"formation_energy_eV_per_atom": -0.904, "energy_above_hull_meV_per_atom": 0, "cohesive_energy_eV_per_atom": 7.02, "band_gap_eV": 0.0, "states_at_fermi_level_per_eV_per_atom": 0.25, "unenhanced_sommerfeld_coefficient_mJ_per_K2_per_mol_of_atoms": 0.59, "density_g_per_cm3": 11.84, "volume_Å3_per_atom": 16.35, "magnetic_order": "none", "formation_energy_with_spin_orbit_eV_per_atom": -0.904, "band_gap_with_spin_orbit_eV": 0.0, "states_at_fermi_level_with_spin_orbit_per_eV_per_atom": 0.26, "dimensions_of_bonding": 3, "is_polar": false, "nearest_neighbours_Å": {"Hf–C": 2.24, "Hf–Sn": 3.06}, "neighbours": {"Hf1": "6 C at 2.36 Å and 12 Hf (6 at 3.17 and 6 at 3.33 Å) [HfC₆ octahedron]", "Hf2": "3 C at 2.27 Å, 3 Sn at 3.07 Å and 9 Hf (3 at 3.10 and 6 at 3.33 Å)", "Hf3": "3 C at 2.24 Å, 3 Sn at 3.06 Å and 9 Hf (3 at 3.17 and 6 at 3.33 Å)", "Sn": "6 Hf (3 at 3.06 and 3 at 3.07 Å) and 6 Sn at 3.33 Å [anticuboctahedron]", "C1": "6 Hf at 2.27 Å [CHf₆ octahedron, angles 86 to 94°]", "C2": "6 Hf (3 at 2.24 and 3 at 2.36 Å) [CHf₆ octahedron, angles 87 to 96°]"}, "lowest_mixture_of_other_formulas": [{"formula": "Hf3SnC2", "space_group": "P6_3/mmc", "share_of_atoms": 0.6, "formation_energy_eV_per_atom": -0.948, "structure_is_by_analogy": true}, {"formula": "Hf2SnC", "space_group": "P6_3/mmc", "share_of_atoms": 0.4, "formation_energy_eV_per_atom": -0.833, "structure_is_from": "the Materials Project"}], "energy_above_that_mixture_meV_per_atom": -2}, "notes_on_the_results": {"notes": ["Through its 6 C, Hf1 shares edges with 12 Hf, and corners with 6 Hf (Hf–C–Hf 175°). Through their 3 C, Hf2 and Hf3 each share edges with 3 Hf, and corners with 9 Hf (Hf–C–Hf 94 to 180°). That count leaves out Sn.", "The formation energy is relative to hcp Hf, grey Sn and graphite.", "No lower state came from starting with parallel spins.", "Its electrons could fill whole bands, but these overlap the next by at least 1.86 eV."]}, "run_times": {"relaxation_and_ground_state": ["The learned potential PET-MAD, first guess at the structure, which DFT may not use (10 atoms): 13 s on 4 vCPUs (Intel Xeon).", "r²SCAN single point, 5 runs (10 atoms): from 9 s (64 k-points, spin-polarised) to 17 s (625 k-points) on 4 vCPUs (AMD EPYC), summing to 64 s.", "r²SCAN relaxation (10 atoms, 242 k-points, 4 steps): 11 s on 16 vCPUs (AMD EPYC).", "r²SCAN single point with band energies (10 atoms, 361 k-points, bands at 148 k-points): 10 s on 16 vCPUs (AMD EPYC).", "r²SCAN single point with density of states (10 atoms, 169 k-points, 1,352-point k-mesh for the density of states): 8 s on 16 vCPUs (AMD EPYC).", "r²SCAN+SOC single point with density of states (10 atoms, 169 k-points, 1,352-point k-mesh for the density of states): 24 s on 16 vCPUs (AMD EPYC).", "Together these used 19 vCPU-minutes."]}}